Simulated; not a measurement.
{"property": "adsorption energy", "adsorbate": "aniline", "adsorbate_name": "aniline", "adsorbate_formula": "C6H7N", "surface": "bare IrO₂(110)", "series": ["Adsorption of aniline on the bare (110) faces of rutile oxides, changing the metal"], "definition": "The energy of the slab with one adsorbate, less those of the relaxed clean slab and the free adsorbate, so that a negative one means binding. It has no zero-point, thermal or spin–orbit term.", "method": "Plane-wave PAW DFT, with a dipole correction and Gaussian smearing of 0.2 eV, extrapolated to none. r²SCAN+rVV10 relaxed the slabs at a cutoff of 570 eV with a shifted 2×2 mesh, and their energies are single points with a Γ-centred 3×3 mesh. rev-vdW-DF2 and vdW-DF2 each relaxed the lowest structure and its references again, with no search of its own (so a looser form may be lower in it) and with the slab scaled to its own lattice, at 510 eV (570 for vdW-DF2). The free adsorbate is in a box, at Γ with 0.01 eV of smearing, relaxed from a conformer that the learned potential OrbMol chose. The DFT code's cutoffs are the middle of a smooth edge, and its single points have its search for lower electronic states. The slab's runs have no spin.", "slab": "The slab was cut from the bulk crystal, with 3 trilayers. The lowest is held at the bulk's places. Its cell has 72 O and 36 Ir, and one adsorbate on one side, which is 0.83 per nm².", "search": "The learned potential PET-MAD with D3 and another learned potential proposed poses from 240 starts and 64 further moves. DFT took a few steps in 10 trials, and went on to relax 2. The search was for the whole molecule, and didn't look for its reactions, whose products may lie much lower. Starts were put in contact, so a barrier may lie between the gas and a structure here.", "known_errors": "Against 5 measured energies of small molecules on RuO₂, IrO₂ and TiN, r²SCAN+rVV10 failed our check. It missed them by 0.47 eV on average (41% of their mean), mostly binding too strongly. The other methods' errors in the energies were 31% in rev-vdW-DF2, 17% in vdW-DF2 and 36% in RPBE. Against the RPA on its own structures, on Cu, Ru, Mo and TiN, r²SCAN+rVV10 bound molecules more strongly by 0.42 eV on average (44%, in 38 cases), and atoms and radicals by 0.45 eV (12%, in 17). rev-vdW-DF2 did so by 21% and 13%. In 70 random cases, two searches that were at least as thorough as this one differed by over 0.05 eV in five (by up to 1.2 eV, or about 50%), and in a sixth only one of them found a minimum with the molecule whole. So a lower structure is missed in a few per cent or more. In 25 cases, 1.3 to 2 times the area moved the energy by 0.02 eV on average (1%), and 0.19 at most. On ten metallic faces two more held layers moved CO's and O's energies by 0.06 eV on average (2%), and by 0.13 at most.", "notes": ["This thin slab shears by about 0.2 Å across its rows, which a thick one may not."], "adsorption_energy_eV": {"r²SCAN+rVV10": -3.6, "rev-vdW-DF2": -3.27, "vdW-DF2": -2.68}, "agreement": "The 3 functionals agree on the sign. They span 0.92 eV, or 26% of r²SCAN+rVV10's value.", "log10_of_the_desorption_rate_per_s": {"about": "Only an estimate, which takes the binding energy for the barrier. Its prefactor of 1e16 per second is assumed, and could be off by two or three powers of ten. Each 0.1 eV of error in the energy is about another, and r²SCAN+rVV10 mostly binds too strongly, so the true rate is probably higher, and may lie outside the range. A reaction may come first.", "150 °C": {"r²SCAN+rVV10": -27, "range_over_the_functionals": [-27, -16]}, "300 °C": {"r²SCAN+rVV10": -16, "range_over_the_functionals": [-16, -8]}}, "in_r²SCAN+rVV10": {"geometry": {"about": "A bond here is a distance within 0.4 Å of the sum of two covalent radii, or 0.3 Å with H.", "binding": "Its N is bonded to 1 Ir of the surface; 1 of its C is bonded to 1 Ir of the surface. It donates 1 hydrogen bond.", "bonds_to_the_surface": {"adsorbate N (which had bonds to 1 C and 2 H) to surface Ir (which had 5 O among its neighbours)": {"ang": [2.12], "bond_index_ICOBI": [0.43]}, "adsorbate C (which had bonds to 2 C and 1 H) to surface Ir (which had 5 O among its neighbours)": {"ang": [2.36], "bond_index_ICOBI": [0.27]}}, "hydrogen_bonds_ang": [{"adsorbate N–H···O": 1.97}], "height_of_its_lowest_N_over_the_outermost_O_ang": 0.87, "its_most_changed_bonds_free_and_adsorbed_ang": {"C–N": [[1.39, 1.437]], "N–H": [[1.007, 1.037], [1.007, 1.017]], "C–C": [[1.386, 1.41], [1.399, 1.376], [1.399, 1.42], [1.386, 1.398]]}, "largest_move_in_the_slab_but_for_H_ang": {"O": 0.12}, "shortest_distance_to_its_periodic_images_ang": 5.94}, "parts_of_the_energy_eV": {"straining_the_slab": 0.31, "straining_the_adsorbate": 0.22, "between_its_periodic_images_without_the_slab": 0.0, "joining_the_two_in_those_shapes": -4.13}, "rVV10's_term_within_the_whole_eV": -0.68, "bader_charges_e": {"net_on_the_adsorbate's_atoms": 0.46, "at_its_closest_bonds_before_and_after": {"adsorbate N (which had bonds to 1 C and 2 H)": [-1.15, -1.1], "adsorbate C (which had bonds to 2 C and 1 H)": [-0.02, -0.14], "surface Ir (which had 5 O among its neighbours)": [1.64, 1.7]}}, "dipole_of_the_free_adsorbate_debye": 1.7, "work_function_clean_and_covered_eV": [6.08, 4.77], "d_band_centre_of_the_clean_site_from_the_fermi_level_eV": {"Ir": -1.92}, "structure": {"about": "In Å, from the slab's nearest atom, with z along the outward normal.", "cell_ang": [[11.395, 0.0, 0.0], [-4.374, 10.522, 0.0], [0.0, 0.0, 30.0]], "adsorbate": ["N -0.83 4.03 0.88", "C 0.49 3.77 1.38", "C 1.10 2.52 1.10", "C 2.43 2.31 1.52", "C 3.15 3.31 2.15", "C 2.52 4.52 2.41", "C 1.20 4.76 2.03", "H -1.25 4.81 1.37", "H -1.46 3.20 0.93", "H 0.48 1.64 0.88", "H 2.86 1.32 1.37", "H 4.18 3.16 2.41", "H 3.08 5.32 2.89", "H 0.75 5.73 2.18"], "nearest_atoms_of_the_slab": ["O 0.00 0.00 0.00", "O -2.55 1.83 0.02", "Ir -0.84 4.39 -1.21", "Ir 1.77 2.65 -1.16", "O -0.22 2.50 -1.31", "O 0.92 7.05 0.02", "O 2.42 0.76 -1.18", "O 1.14 4.54 -1.18", "O -2.84 4.28 -1.19", "O 3.57 5.34 0.00", "Ir -1.30 0.89 -1.18", "O -1.49 6.29 -1.08", "O 3.77 2.79 -1.11", "Ir 4.40 0.90 -1.25", "O 6.18 3.56 0.02", "Ir -3.92 2.66 -1.15", "O 2.66 -1.71 0.02", "Ir 1.34 -0.86 -1.16", "Ir 2.22 6.17 -1.17", "O 0.02 0.01 -2.40", "Ir -3.48 6.16 -1.26", "O -2.62 1.78 -2.39", "Ir 4.85 4.41 -1.16"]}}, "as_the_other_functionals_relaxed_it": {"rev-vdW-DF2": {"lattice_longer_by_percent": 0.6, "bond_from_its_N_to_Ir_ang": 2.13}, "vdW-DF2": {"lattice_longer_by_percent": 3.3, "binding": "Its N is bonded to 1 Ir of the surface. It donates 1 hydrogen bond.", "bond_from_its_N_to_Ir_ang": 2.21}}, "orbital_levels_from_the_vacuum_eV": {"about": "An empty level within 1.2 eV of the vacuum is left out.", "r²SCAN+rVV10": {"free_adsorbate": {"highest_filled": -5.13}}}, "runs_below": "They are those on the slab with its adsorbate, and any that ran out of memory. The references' had like inputs, and are left out with their warnings. The first steps were stopped after six on purpose, which the DFT code can call a failure.", "run_times": ["relaxations with a learned potential, and not DFT (122 atoms): 32 s on one shared H100.", "search for poses with the learned potential PET-MAD-S 1.6.0 and D3 (122 atoms): 1,393 s on 16 vCPUs (AMD EPYC).", "r²SCAN+rVV10 first steps from several poses in the DFT code, 3 runs (122 atoms): 610 to 2,539 s each on 8 vCPUs (AMD EPYC, Intel Xeon).", "r²SCAN+rVV10 relaxation, 2 runs (122 atoms): 348 to 1,162 s each on 8 vCPUs (AMD EPYC, Intel Xeon).", "r²SCAN+rVV10 single point (122 atoms): 1,062 s on 16 vCPUs (Intel Xeon).", "rev-vdW-DF2 relaxation (122 atoms): 1,181 s on 8 vCPUs (Intel Xeon).", "rev-vdW-DF2 single point (122 atoms): 191 s on 16 vCPUs (Intel Xeon).", "vdW-DF2 relaxation (122 atoms): 304 s on 8 vCPUs (AMD EPYC).", "vdW-DF2 single point (122 atoms): 121 s on 16 vCPUs (AMD EPYC)."]}